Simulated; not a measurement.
{"formula": "Rb2SnBr6", "space_group": "Fm-3m", "property": "the band gap as a Kohn–Sham gap plus an explicit derivative discontinuity", "method": {"name": "the GLLB-SC potential, starting from the crystal as relaxed in r²SCAN+rVV10", "program": "GPAW 26.7.0", "run_in": "GLLB-SC", "in_general": "Kuisma and colleagues' potential (2010) models exact exchange, and jumps when an electron is added. It runs self-consistently on the ground state's structure, in any antiferromagnetic order, without spin–orbit coupling. Against measured gaps (Tran and Blaha's list, 2017), at measured cells, ours err by 0.35 eV without bias for 29 common s–p semiconductors. They average 0.8 eV too high for 19 wide-gap insulators, and 0.9 too low for four copper(I) compounds. GPAW gives the levels and the discontinuity, and our own scripts find the band edges. Any check in JDFTx uses pseudopotentials from an atomic solver of our own, since it can't read GPAW's files."}, "structure": {"cell": {"a": 10.588}, "sites": [["Rb", "8c", 0.25, 0.25, 0.25], ["Sn", "4a", 0, 0, 0], ["Br", "24e", 0.2468, 0, 0]], "relaxed_in": "r²SCAN+rVV10", "starting_structure": "a calculated one from the Materials Project"}, "values": {"band_gap_in_GLLB-SC_in_eV": 2.65, "excess_of_the_least_direct_gap_over_the_band_gap_in_GLLB-SC_in_eV": 0}, "notes_on_the_results": {"notes": ["Band gap in GLLB-SC, by GPAW, on the structure that r²SCAN+rVV10 gave: 2.65 eV, direct, at Γ.", "The Kohn–Sham levels lie 1.81 eV apart, and the derivative discontinuity raises the empty ones by 0.83 eV.", "Band gap in r²SCAN+rVV10 itself, by our DFT code in the ground state: 1.55 eV, direct, at Γ."]}, "run_times": {"this_calculation": ["GPAW, GLLB-SC ground state and band-edge search (9 atoms, 3×3×3 k-mesh): 2.8 min on 16 vCPUs (AMD EPYC)."]}}